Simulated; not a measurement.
{"formula": "Nb6PtAl", "space_group": "Pm-3", "property": "Bader charges", "method": {"name": "r²SCAN, with Bader's analysis of the density", "program": "our DFT code", "known_error": "In our tests on over 100 crystals, our DFT code's and VASP's mean charges of an element differed by 0.01 e in the median, and by about 0.3 e at most, in perchlorates, where our DFT code's match a calculation with all the electrons."}, "notes": ["A Bader charge is not an oxidation state: in a salt it's usually smaller, and in an alloy it also counts how the atoms share the space.", "Our own script averages the atoms' charges, and gives any maximum of the density on a bond between two like atoms of a non-metal or metalloid to those atoms.", "Electrons between the atoms, as in an electride, count as an atom's unless the density has a maximum there.", "The values leave out spin–orbit coupling."], "caution": "The crystal's structure or ground state is in some doubt; see the notes after the results.", "structure": {"cell": {"a": 5.175}, "sites": [["Nb", "6f", 0.2478, 0, 0.5], ["Pt", "1a", 0, 0, 0], ["Al", "1b", 0.5, 0.5, 0.5]], "relaxed_in": "r²SCAN", "starting_structure": "a calculated one, made by putting other elements into a structure from the Materials Project or the Crystallography Open Database and relaxing it with the learned potential PET-OMat"}, "values": {"mean_charges_e": {"Nb": 0.38, "Pt": -2.09, "Al": -0.19}, "mean_basin_volumes_Å3": {"Nb": 16.7, "Pt": 23.2, "Al": 15.2}}, "ground_state": {"method": "r²SCAN", "program": "our DFT code", "energy_above_hull_meV_per_atom": 16, "magnetic_order": "ferromagnetic", "kind_of_order_is_decided_in_this_method": false}, "notes_on_the_results": {"notes": ["The remaining notes are on the crystal's structure and ground state.", "The magnetic order is undecided, since the lowest states are too close to rank with confidence. DFT often gives a metal weak moments that the real one lacks, so this one's may not be real.", "The moments vanish in a run with spin–orbit coupling, so the magnetic order that is given may exist only without it."]}, "run_times": {"this_property": ["Our DFT code, r²SCAN single point with Bader charges (8 atoms, 686 k-points, spin-polarised): 49 s on 4 vCPUs (AMD EPYC)."]}}